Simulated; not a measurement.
{"formula": "BaF4", "space_group": "R-3m", "property": "relaxed structure and formation energy", "method": {"name": "r²SCAN", "program": "dft", "known_error": "On oxides and halides in our tests, it missed measured formation enthalpies by 0.07 eV per atom and volumes by 1% on average. Its competing phases and elements may have used any of our builds. Put on one zero, their energies agreed within 0.13 meV per atom in nine of ten, but about one magnetic run in fifty ended in another state."}, "notes": ["The hull is built from a list of measured and predicted phases of these elements, in the same method. Most of those were relaxed by a learned potential and then loosely by DFT, which in a few left the potential's cell as it was.", "A label such as F1 counts that element's sites, in the structure's order.", "The formation energy is relative to bcc Ba and F₂ molecules.", "The gap of a halide in r²SCAN is typically 25 to 35% too narrow, by our tests."], "caution": "Some of these results are doubtful; see the notes after them.", "structure": {"cell": {"a": 4.695, "c": 11.038}, "sites": [["Ba", "3a", 0, 0, 0], ["F", "6c", 0, 0, 0.2424], ["F", "6c", 0, 0, 0.4274]], "relaxed_in": "r²SCAN", "before_relaxation": {"source": "a calculated one from the Alexandria database", "space_group": "R-3m", "cell": {"a": 4.749, "c": 12.467}, "sites": [["Ba", "3a", 0, 0, 0], ["F", "6c", 0, 0, 0.2218], ["F", "6c", 0, 0, 0.3797]]}}, "values": {"formation_energy_eV_per_atom": -2.517, "energy_above_hull_meV_per_atom": 12, "cohesive_energy_eV_per_atom": 3.63, "band_gap_eV": 2.11, "gap_is_direct": true, "least_direct_gap_eV": 2.11, "density_g_per_cm3": 5.04, "volume_Å3_per_atom": 14.05, "magnetic_order": "none", "dimensions_of_bonding": 3, "is_polar": false, "nearest_neighbours_Å": {"F–F": 1.6, "Ba–F": 2.68}, "neighbours": {"Ba": "14 F (2 at 2.68, 6 at 2.89 and 6 at 2.90 Å)", "F1": "1 F at 2.04 Å and 4 Ba (1 at 2.68 and 3 at 2.89 Å)", "F2": "1 F at 1.60 Å and 3 Ba at 2.90 Å"}, "lowest_mixture_of_other_formulas": [{"formula": "BaF2", "space_group": "Fm-3m", "share_of_atoms": 0.6, "formation_energy_eV_per_atom": -4.183, "structure_is_from": "the Materials Project"}, {"formula": "F2", "space_group": "C2/c", "share_of_atoms": 0.4, "formation_energy_eV_per_atom": -0.048, "structure_is_from": "the Materials Project"}], "energy_above_that_mixture_meV_per_atom": 12}, "notes_on_the_results": {"notes": ["DFT reaches this structure both by itself and after a learned potential has taken the relaxation's first steps. No distortion of lower symmetry was looked for, except any that an order of spins or orbitals brings, so the crystal may be unstable against one.", "The crystal's relaxation moved far from the starting structure.", "Through its 14 F, Ba shares faces with 6 Ba, and edges with 6 Ba.", "Another structure of this formula, one from OQMD in space group P2_1/m, is level with the crystal, and has nearly the same volume.", "No moments survive from a start with parallel spins.", "The band gap is direct, at a point near k = (0, 0.09, 0.56). The valence bands are as high at a point near k = (0.2, 0, 0.55), to within 0.01 eV. Here k is in the reciprocal axes of the conventional cell."]}, "run_times": {"relaxation_and_ground_state": ["The learned potential PET-MAD, first guess at the structure, which DFT may not use (5 atoms): 12 s on 4 vCPUs (Intel Xeon).", "r²SCAN single point, 23 runs: from 3 s (5 atoms, 108 k-points, spin-polarised, light settings) to 18 s (10 atoms, 200 k-points, spin-polarised, light settings) on 4 vCPUs, summing to 3.6 min.", "r²SCAN relaxation, 9 runs: from 7 s (5 atoms, 5×5×5 k-mesh, 5 steps) to 37 s (5 atoms, 5×5×5 k-mesh, spin-polarised, 15 steps) on 4 vCPUs, summing to 2.1 min.", "r²SCAN relaxation, 2 runs (10 atoms, 60 k-points, spin-polarised, 17 steps): 13 to 16 s each on 16 vCPUs (AMD EPYC).", "r²SCAN single point, 10 runs (spin-polarised, light settings): from 5 s (10 atoms, 49 k-points) to 23 s (10 atoms, 54 k-points) on 4 vCPUs (AMD EPYC), summing to 91 s.", "r²SCAN single point with band energies, 2 runs (5 atoms, 5×5×5 k-mesh): 9 s (bands at 63 k-points) and 12 s (bands at 102 k-points) on 4 vCPUs (Intel Xeon).", "Together these used 39 vCPU-minutes."]}}